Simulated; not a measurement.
{"formula": "Nb4MnSi", "space_group": "P4/mcc", "property": "altermagnetism and spin splitting", "method": {"name": "r²SCAN", "program": "dft", "known_error": "Its classing of a given order agreed with a second analysis for all 137 antiferromagnets in our tests, so it is as sure as the calculated order and structure."}, "notes": ["The remaining notes are on the crystal's structure and ground state.", "r²SCAN can give a metal moments that are too large, or that the real one lacks, and can choose the wrong order."], "values": {"is_altermagnet": false, "largest_spin_moment_within_a_sphere_μB": 2.41}, "structure": {"cell": {"a": 6.226, "c": 5.093}, "sites": [["Nb", "8m", 0.1562, 0.3386, 0], ["Mn", "2a", 0, 0, 0.25], ["Si", "2c", 0.5, 0.5, 0.25]], "relaxed_in": "r²SCAN", "starting_structure": "a calculated one from the Alexandria database"}, "ground_state": {"method": "r²SCAN", "program": "dft", "energy_above_hull_meV_per_atom": 96, "magnetic_order": "antiferromagnetic"}, "notes_on_the_results": {"notes": ["In the calculated order, spins are parallel out to 5.09 Å, and opposed in all of the Mn–Mn pairs at 6.23 Å and in all at 6.73 Å. The real crystal's pattern can be another.", "It isn't an altermagnet, since a translation takes one spin's atoms to the other's, which makes the two spins' bands the same at every k-point. None of the orders that were searched is one."]}}